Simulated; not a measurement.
{"material": "amorphous B₇₀Si₁₆Al₁₄ oxide", "nominal_atomic_percent": {"Al": 5.43, "B": 27.13, "O": 61.24, "Si": 6.2}, "how_its_cells_were_made": "The learned potential PET-MAD-S 1.6 cooled 6 melts of about 98 atoms (starting temperature 3200 to 3800 K) at 87 to 100 K/ps, with its pressure corrected to DFT's, to 45% of their starting temperature, and then to 300 K in a few ps. VASP, in r²SCAN+rVV10 without spin, then relaxed each glass's atoms and volume at 0 K. Springs kept the hot anions from pairing. So fast a quench leaves more disorder than a real glass has, and the composition may really crystallise or unmix.", "cell": "Number 2 of 6. One cell's values scatter about the glass's.", "atoms_in_the_cell": {"Al": 6, "B": 26, "O": 60, "Si": 6}, "structure": {"method": "A learned potential's quench, last relaxed in r²SCAN+rVV10 by our DFT code.", "cubic_cell_side_angstrom": 10.86, "positions_angstrom": {"Al": [[1.5, 3.77, 8.88], [5.48, 7.52, 7.39], [0.33, 6.57, 1.03], [7.16, 7.19, 9.61], [2.2, 7.97, 10.37], [0.04, 3.92, 4.51]], "B": [[9.54, 1.99, 5.69], [8.09, 6.88, 4.59], [8.34, 0.58, 1.9], [4.12, 9.94, 10.79], [5.5, 3.22, 2.9], [8.85, 1.38, 7.87], [1.2, 1.51, 10.1], [9.81, 6.0, 3.13], [5.32, 0.98, 0.29], [3.69, 1.84, 1.85], [4.81, 6.3, 3.39], [3.97, 0.66, 5.03], [7.63, 2.95, 1.89], [2.61, 10.69, 9.17], [10.79, 0.4, 6.91], [0.86, 9.47, 8.02], [5.67, 6.53, 1.15], [2.76, 2.94, 5.1], [7.35, 0.91, 9.77], [10.53, 0.21, 0.91], [9.85, 4.35, 1.53], [0.16, 10.17, 3.22], [2.54, 0.19, 3.25], [3.24, 6.04, 8.33], [3.33, 6.48, 1.57], [6.77, 9.8, 8.68]], "O": [[3.51, 6.37, 2.92], [8.83, 7.48, 9.47], [1.39, 10.47, 3.71], [4.18, 6.41, 7.41], [6.8, 10.48, 7.51], [5.86, 6.51, 2.53], [6.19, 8.54, 8.82], [7.65, 1.65, 2.35], [8.74, 5.88, 3.94], [10.34, 7.03, 2.48], [0.96, 10.37, 7.02], [1.16, 2.84, 10.29], [5.89, 3.55, 4.15], [9.93, 0.53, 7.99], [6.71, 6.3, 8.12], [8.74, 4.73, 7.38], [10.76, 8.55, 8.03], [10.79, 6.0, 8.35], [3.66, 3.89, 5.57], [0.02, 10.13, 1.85], [6.2, 4.41, 6.49], [10.77, 5.19, 5.71], [2.61, 1.05, 2.17], [10.43, 5.06, 0.55], [5.05, 5.94, 4.67], [8.58, 1.97, 6.68], [7.59, 6.61, 5.83], [8.75, 3.59, 1.44], [2.72, 7.03, 9.1], [4.37, 6.37, 0.69], [3.06, 1.62, 5.37], [10.39, 4.67, 2.87], [6.68, 6.71, 0.3], [8.05, 10.21, 2.41], [0.58, 0.53, 10.82], [2.08, 6.74, 1.03], [9.29, 0.78, 0.92], [3.9, 10.52, 9.52], [5.17, 10.5, 0.6], [3.71, 10.76, 3.92], [7.35, 10.38, 9.76], [6.43, 1.53, 10.59], [5.6, 8.67, 6.1], [4.28, 1.82, 0.61], [6.38, 3.51, 1.88], [4.24, 2.68, 2.78], [1.63, 3.29, 4.47], [9.99, 9.87, 4.08], [0.24, 3.54, 7.74], [10.63, 1.13, 5.79], [2.05, 1.06, 9.07], [8.0, 8.09, 4.0], [1.81, 9.52, 9.05], [7.48, 10.38, 5.02], [9.54, 2.86, 4.68], [5.09, 0.43, 5.77], [0.37, 7.64, 10.45], [3.3, 9.0, 0.41], [8.09, 1.69, 8.97], [2.82, 4.75, 8.5]], "Si": [[10.36, 4.88, 7.22], [5.13, 4.43, 5.29], [7.38, 5.41, 6.92], [8.38, 9.64, 3.89], [10.34, 7.37, 9.06], [6.21, 10.15, 6.02]]}}, "density": {"method": "The volume that VASP's r²SCAN+rVV10 gave after the learned potential's quench.", "known_error": "It was 4% from the measured density (root mean square) in 45 oxide glasses and dense films.", "g_per_cm3": 2.04}, "thermal_conductivity": {"method": "Calculated by the harmonic theory of Allen and Feldman, in r²SCAN+rVV10 without spin, by our plane-wave PAW DFT code. That relaxed the cell's atoms again at its volume, to 0.003 eV/Å, and found its force constants by perturbation theory, at 500 eV and Γ. They were interpolated to 4×4×4 wavevectors, with the long-ranged forces of the Born charges. A mode's diffusivity sums its couplings to the others by the heat flux, and we gave that sum's delta function a Gaussian's standard deviation of 2 meV, which is four spacings of the lower half of the modes. The modes have Bose–Einstein statistics, and the structure is frozen at every temperature. Anharmonicity, the long free paths of sound waves, any electrons' heat and a film's interfaces are left out.", "known_error": "It usually reads low, and it failed its check on films. For about 55 bulk oxide glasses at room temperature, it gave a median 0.8 of the measured value, and 0.65 to 1.1 for eight in ten. About a quarter of those were measured as diffusivities, which we multiplied by our own heat capacities. For 19 oxide and nitride films the median was 0.8 too, but that range was 0.5 to 1.6, and it predicted the changes between one laboratory's films no better than assuming none. In–Zn and In–Ga–Zn oxides read 0.45 to 0.75, and no oxide of Hf or Zr could be checked. Other temperatures are nearly unchecked, and the cold values can be much lower still, as Si₃N₄'s was at 100 K.", "cautions": ["Some of these results are doubtful; see the notes after them."], "at_300_k_w_per_m_k": 0.651, "along_x_y_and_z_at_300_k_w_per_m_k": [0.785, 0.571, 0.596], "by_temperature_w_per_m_k": {"100 K": 0.339, "150 K": 0.444, "200 K": 0.527, "250 K": 0.594, "300 K": 0.651, "400 K": 0.739, "500 K": 0.804, "600 K": 0.851}, "notes_on_the_results": {"cautions": ["In this cell, some interpolated modes away from Γ are imaginary, and are left out."]}}, "dielectric_response": {"method": "Perturbation theory in r²SCAN+rVV10 by our DFT code, on a shifted 2×2×2 mesh, with the ions' part from the harmonic modes at Γ. One soft mode can dominate that part in a cell.", "known_error": "These weren't themselves checked against measurements. In 356 oxide cells both constants were a median 2% above those of a method in VASP, whose static constant erred by about 25% against measured oxides. That one was 1.6 to 1.8 times too high for five of nine films with much La or Zr, and only 0.4 to 0.6 of the four highest measured constants, those of Nb₂O₅, SrTa₂O₆, LaLuO₃ and a bismuth borate.", "electronic_dielectric_constant": 2.2, "static_dielectric_constant": 4.18, "mean_born_charges_e": {"Al": 2.7, "B": 2.18, "O": -1.54, "Si": 3.25}}, "run_times": ["r²SCAN+rVV10 relaxation, perturbation theory with a field and Allen–Feldman sums in our DFT code (98 atoms): 398 s on 16 vCPUs (AMD EPYC)."]}